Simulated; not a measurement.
{"formula": "TbRhSn", "space_group": "P-62m", "property": "plasma frequency and Fermi velocity", "method": {"name": "r²SCAN", "program": "Our DFT code and BoltzTraP2 26.3.1", "known_error": "In our tests on 28 metals, its plasma frequencies missed the measured ones by 13% in the median and were mostly too high, most of all in the magnets Fe and FeSn, at 1.7 and 2.6 times the measured."}, "notes": ["BoltzTraP2 interpolated the bands from 247 irreducible k-points. The sums over the Fermi surface are at 300 K, without spin–orbit coupling. The plasma frequency is Drude's, unscreened. All electrons are taken to have one mean free path λ, which isn't calculated. Correlations that make electrons heavier are left out.", "The remaining notes are on the crystal's structure and ground state.", "Tb is calculated as trivalent, with its 4f electrons held in the core, so their moment and levels are left out. Its PAW file is pslibrary's, regenerated with an added f projector that was set by agreement with VASP.", "The ground state's values with spin–orbit coupling are our DFT code's without it, plus the changes that VASP finds in r²SCAN, since our DFT code can't add it with our PAW files that hold 4f electrons in the core."], "caution": "The crystal's structure or ground state is in some doubt; see the notes after the results.", "values": {"plasma_frequency_eV": 3.33, "rms_fermi_velocity_1e5_m_per_s": 3.6, "resistivity_times_mean_free_path_1e-16_ohm_m2": 18.8, "lowest_plasma_frequency_eV": 2.76, "highest_plasma_frequency_eV": 4.24, "resistivity_times_mean_free_path_along_best_axis_1e-16_ohm_m2": 11.9, "resistivity_times_mean_free_path_along_worst_axis_1e-16_ohm_m2": 26.4}, "structure": {"cell": {"a": 7.524, "c": 3.852}, "sites": [["Tb", "3f", 0.4072, 0, 0], ["Rh", "1a", 0, 0, 0], ["Rh", "2d", "1/3", "2/3", 0.5], ["Sn", "3g", 0.7399, 0, 0.5]], "relaxed_in": "r²SCAN", "starting_structure": "a calculated one from the Materials Project"}, "ground_state": {"method": "r²SCAN", "program": "our DFT code", "energy_above_hull_meV_per_atom": 0, "magnetic_order_without_4f_moments": "none"}, "notes_on_the_results": {"notes": ["The plasma frequency is 2.76 eV in the ab plane and 4.24 along c, with a root mean square of 3.33. On their own k-mesh, these sums have 0.68 states per eV and atom at the Fermi level.", "The resistivity times λ is 26.4 × 10⁻¹⁶ Ω m² in the ab plane and 11.9 along c, with a harmonic mean of 18.8.", "The remaining notes are on the crystal's structure and ground state.", "Learned potentials relaxed some other structures of this formula and put them higher, and DFT didn't calculate them, so one may still be lower."]}, "run_times": {"this_property": ["Our DFT code, r²SCAN single point with band energies, 2 runs (9 atoms, 270 k-points): 28 s (bands at 49 k-points) and 36 s (bands at 108 k-points) on 4 vCPUs (AMD EPYC).", "Our DFT code, r²SCAN single point with band energies, 3 runs (9 atoms, 270 k-points): from 17 s to 22 s (both of those: bands at 320 k-points) on 16 vCPUs (AMD EPYC), summing to 56 s.", "BoltzTraP2, band interpolation and Boltzmann transport, 3 runs (9 atoms, 6 bands): from 2 s (49 irreducible k-points) to 4 s (247 irreducible k-points) on 4 vCPUs (AMD EPYC), summing to 9 s.", "Together these used 20 vCPU-minutes."]}}